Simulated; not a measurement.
{"formula": "Ca3CoNb2O9", "space_group": "P2_1/c", "property": "altermagnetism and spin splitting", "method": {"name": "r²SCAN+U (U = 2.3 eV on Co)", "program": "dft", "known_error": "Its classing of a given order agreed with a second analysis for all 137 antiferromagnets in our tests, and r²SCAN overstated the largest splitting by 40% in the one metal that we set against photoemission (Yang et al., arXiv:2405.12575)."}, "notes": ["These values belong to the calculated collinear order, which may well not be the real one, and another order would have others.", "A mean splitting is over a k-mesh with points where symmetry allows no splitting, which in our tests made it typically 5% too low, and can hide most of a small one.", "The remaining notes are on the crystal's structure and ground state.", "In our tests on oxides, the gap in r²SCAN with a U missed measured ones by 0.5 eV on average, and was about as often too wide as too narrow.", "r²SCAN+U can choose the wrong magnetic order, or give one to a crystal that really has none."], "caution": "Some of these results are doubtful; see the notes after them.", "values": {"is_altermagnet": true, "largest_spin_moment_within_a_sphere_μB": 2.62, "wave_type": "d", "mean_splitting_in_the_top_1_eV_of_filled_states_eV": 0.009, "mean_splitting_in_the_bottom_1_eV_of_empty_states_eV": 0.016, "largest_splitting_in_those_filled_states_eV": 0.06, "is_clearly_below_other_sorts_of_order": false, "best_other_order_less_best_altermagnet_meV_per_magnetic_atom": null}, "structure": {"cell": {"a": 9.61, "b": 5.442, "c": 16.605, "beta": 124.26}, "sites": [["Ca", "4e", 0.0484, 0.0154, 0.3998], ["Ca", "4e", 0.2858, 0.5068, 0.772], ["Ca", "4e", 0.3774, 0.0187, 0.0676], ["Co", "2a", 0, 0, 0], ["Co", "2d", 0.5, 0, 0.5], ["Nb", "4e", 0.1754, 0.5039, 0.3393], ["Nb", "4e", 0.3277, 0.5109, 0.1603], ["O", "4e", 0.045, 0.7049, 0.7492], ["O", "4e", 0.1077, 0.5966, 0.4241], ["O", "4e", 0.16, 0.1891, 0.5537], ["O", "4e", 0.188, 0.7019, 0.6196], ["O", "4e", 0.2291, 0.0898, 0.7387], ["O", "4e", 0.2788, 0.2053, 0.4116], ["O", "4e", 0.3782, 0.6922, 0.4093], ["O", "4e", 0.4356, 0.6006, 0.0963], ["O", "4e", 0.4853, 0.2088, 0.2193]], "relaxed_in": "r²SCAN+U (U = 2.3 eV on Co)", "starting_structure": "a calculated one from the Materials Project"}, "ground_state": {"method": "r²SCAN+U", "program": "dft", "energy_above_hull_meV_per_atom": 0, "magnetic_order": "antiferromagnetic"}, "notes_on_the_results": {"notes": ["In the calculated order, spins are parallel out to 5.44 Å, and opposed in all of the Co1–Co2 pairs at 5.52 Å and in none at 6.86 Å. An element's sites are numbered as they come in the structure. The real crystal's pattern can be another.", "It is an altermagnet, of d-wave type. No translation or inversion takes one spin's atoms to the other's, but a twofold screw rotation does. So the two spins' bands are split, with a sign that changes across two surfaces through Γ. Of the orders that were searched, the best that isn't an altermagnet came out no higher than it. That compares the best order of each sort on the structure and k-points of the search's rougher runs, and so leaves out what each gains by relaxing. An order that alternates from cell to cell is no altermagnet. For each of the 7 distinct ways to double the cell, the one that is most like this order was also run, with no atom moved from this order's own relaxed structure. The lowest of those, which alternates across the (001) planes, lies within 0.5 meV per Co of it, which is too close to rank.", "The splittings leave out spin–orbit coupling, and are between each band and the same band of the other spin at its k-point. The largest splitting found in the top 1 eV of the filled states is 0.060 eV, between −0.54 and −0.48 eV from the valence top, at a point near k = (0.1, 0.11, 0.28). Bands are paired in order of energy, which understates a splitting where they cross. Here k is in the reciprocal axes of the conventional cell."]}, "run_times": {"this_property": ["r²SCAN+U single point, 8 runs (spin-polarised): from 76 s (60 atoms, 48 k-points) to 5.4 min (120 atoms, 24 k-points) on 16 vCPUs (AMD EPYC), summing to 30 min."]}}